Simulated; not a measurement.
{"formula": "Rb2Tl2Br5", "space_group": "Ima2", "property": "relaxed structure and formation energy", "method": {"name": "r²SCAN+rVV10", "program": "our DFT code"}, "notes": ["The values with spin–orbit coupling rest on a further run, with no atom moved. All the others leave it out. In our tests on six compounds, our DFT code and VASP differed by 0.01 eV per atom on average in the coupling's effect on the formation energy.", "The hull is built from a list of measured and predicted phases of these elements, in the same method. Most of those were relaxed by a learned potential and then loosely by DFT, which in a few left the potential's cell as it was.", "Without spin–orbit coupling, which lowers free atoms of Tl, Pb, Bi and Po, the cohesive energy is too high.", "The states at the Fermi level are averaged over about 0.1 eV.", "A label such as Tl1 counts that element's sites, in the structure's order.", "The formation energy is relative to bcc Rb, hcp Tl and solid Br₂.", "Our list of phases has no other structure of this formula, so none was compared."], "values": {"formation_energy_eV_per_atom": -1.271, "energy_above_hull_meV_per_atom": 88, "cohesive_energy_eV_per_atom": 2.8, "band_gap_eV": 0.0, "states_at_fermi_level_per_eV_per_atom": 0.12, "unenhanced_sommerfeld_coefficient_mJ_per_K2_per_mol_of_atoms": 0.28, "density_g_per_cm3": 4.44, "volume_Å3_per_atom": 40.66, "magnetic_order": "none", "formation_energy_with_spin_orbit_eV_per_atom": -1.241, "band_gap_with_spin_orbit_eV": 0.0, "states_at_fermi_level_with_spin_orbit_per_eV_per_atom": 0.12, "dimensions_of_bonding": 3, "is_polar": true, "nearest_neighbours_Å": {"Tl–Br": 2.84, "Rb–Br": 3.43}, "neighbours": {"Rb": "8 Br at 3.43 to 3.90 Å", "Tl1": "6 Br (4 at 2.84 and 2 at 2.95 Å) [TlBr₆ octahedron, angles 82 to 98°]", "Tl2": "4 Br (1 at 3.12, 2 at 3.15 and 1 at 3.22 Å) [TlBr₄, with angles of 96, 99, 109 and 137°]", "Br1": "2 Tl at 3.12 and 3.22 Å and 2 Rb at 3.45 Å", "Br2": "2 Tl at 2.84 Å (164° apart) and 4 Rb (2 at 3.65 and 2 at 3.90 Å)", "Br3": "2 Tl at 2.95 and 3.15 Å and 3 Rb (1 at 3.43, 1 at 3.73 and 1 at 3.80 Å)"}, "lowest_mixture_of_other_formulas": [{"formula": "Rb3TlBr6", "space_group": "Pnma", "share_of_atoms": 0.556, "formation_energy_eV_per_atom": -1.476, "structure_is_by_analogy": true}, {"formula": "TlBr", "space_group": "Pm-3m", "share_of_atoms": 0.333, "formation_energy_eV_per_atom": -0.954, "structure_is_from": "the Materials Project"}, {"formula": "RbBr", "space_group": "Pm-3m", "share_of_atoms": 0.111, "formation_energy_eV_per_atom": -1.985, "structure_is_from": "the Materials Project"}], "energy_above_that_mixture_meV_per_atom": 88}, "structure": {"cell": {"a": 23.281, "b": 8.429, "c": 7.46}, "sites": [["Rb", "8c", 0.1064, 0.0291, 0], ["Tl", "4a", 0, 0, 0.498], ["Tl", "4b", 0.25, 0.5649, 0.0407], ["Br", "4b", 0.25, 0.5694, 0.4724], ["Br", "8c", 0.017, 0.7493, 0.2487], ["Br", "8c", 0.1242, 0.0675, 0.4956]], "relaxed_in": "r²SCAN+rVV10", "before_relaxation": {"source": "a calculated one from the Alexandria database", "space_group": "Ima2", "cell": {"a": 23.416, "b": 8.474, "c": 7.981}, "sites": [["Rb", "8c", 0.1071, 0.0257, 0], ["Tl", "4a", 0, 0, 0.4768], ["Tl", "4b", 0.25, 0.5577, 0.0426], ["Br", "4b", 0.25, 0.5841, 0.441], ["Br", "8c", 0.0175, 0.7444, 0.2311], ["Br", "8c", 0.1256, 0.0683, 0.4573]]}}, "notes_on_the_results": {"notes": ["DFT reaches this structure both by itself and after a learned potential has taken the relaxation's first steps. No distortion of lower symmetry was looked for, except any that an order of spins or orbitals brings, so the crystal may be unstable against one.", "Through its 6 Br, Tl1 shares corners with 6 Tl (Tl–Br–Tl 147 to 164°). Through its 4 Br, Tl2 shares corners with 4 Tl (Tl–Br–Tl 100 to 147°). That count leaves out Rb.", "The RbBr in the mixture lies 3 meV per atom below its usual form, which is in space group Fm-3m (COD 9009737).", "No moments survive from a start with parallel spins.", "It has no gap, as the valence and conduction bands overlap, by at least 0.58 eV.", "With spin–orbit coupling it has no gap, as the valence and conduction bands overlap by at least 0.57 eV. Without it there is none, as they overlap by at least 0.58 eV. The two overlaps come from different k-points, so a change in them needn't all be the coupling's."], "on_the_method": {"known_error": "On compounds with a large volume per atom in our tests, it missed measured formation enthalpies by 0.06 eV per atom and volumes by 1.7% on average. Its competing phases and elements may have used any of our builds. Put on one zero, their energies agreed within 0.13 meV per atom in nine of ten, but about one magnetic run in fifty ended in another state."}}, "run_times": {"relaxation_and_ground_state": ["The learned potential PET-MAD, first guess at the structure, which DFT may not use (18 atoms): 26 s on 4 vCPUs (Intel Xeon).", "Our DFT code, r²SCAN+rVV10 single point (18 atoms, 15 k-points, spin-polarised): 6 s on 16 vCPUs (AMD EPYC).", "Our DFT code, r²SCAN+rVV10 single point (18 atoms, 15 k-points, spin-polarised): 3 s on one H100 GPU.", "Our DFT code, r²SCAN+rVV10 single point, 2 runs (18 atoms, 24 k-points, light settings): 38 s and 71 s (spin-polarised) on 4 vCPUs (Intel Xeon).", "Our DFT code, r²SCAN+rVV10 relaxation, 3 runs (18 atoms): from 19 s (15 k-points, 2 steps) to 60 s (24 k-points, 7 steps) on 4 vCPUs (Intel Xeon), summing to 2.1 min.", "Our DFT code, r²SCAN+rVV10 relaxation, 2 runs (18 atoms): 13 s (64 k-points, 5 steps) and 17 s (144 k-points, 4 steps) on 16 vCPUs (AMD EPYC).", "Our DFT code, r²SCAN+rVV10 single point with band energies (18 atoms, 72 k-points, bands at 59 k-points): 4 s on one H100 GPU.", "Our DFT code, r²SCAN+rVV10 single point with band energies (18 atoms, 72 k-points, bands at 15 k-points): 1.7 min on 4 vCPUs (Intel Xeon).", "Our DFT code, r²SCAN+rVV10 single point with density of states (18 atoms, 32 k-points, 256-point k-mesh for the density of states): 32 s on 4 vCPUs (AMD EPYC 9R45).", "Our DFT code, r²SCAN+rVV10+SOC single point with density of states (18 atoms, 32 k-points, 256-point k-mesh for the density of states): 6 s on one H100 GPU.", "Our DFT code, r²SCAN+rVV10+SOC single point with band energies (18 atoms, 32 k-points, bands at 11 k-points): 68 s on 4 vCPUs (AMD EPYC 9R45).", "Together these used 40 vCPU-minutes and 13 s of an H100."]}}